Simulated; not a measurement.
{"formula": "SrSc2Te4", "space_group": "Pnma", "property": "large polarons", "method": {"name": "r²SCAN+rVV10, by Fröhlich's model and Feynman's solution of it, from the band masses, the Born charges and the vibrations at Γ, with the response to a field in r²SCAN", "program": "dft", "known_error": "In our tests on six simple semiconductors and halides, the electrons' coupling lay within 20% of the value that follows from measurements in five (listed by Devreese, arXiv:cond-mat/0004497) and was half of it in CuCl (whose measured phonon we took from memory), and holes, edges of d or f bands and compounds of Pb, Bi or Po weren't tested."}, "notes": ["Spin–orbit coupling is left out. Where an edge is made of the levels of Te, other than s levels, it can change that carrier's mass severalfold, and the other values change with the mass.", "Masses are in electron masses, at the polar phonons' energy from each band edge, and α is the Fröhlich coupling. The model leaves out short-range forces, which can trap a carrier whatever its α.", "The remaining notes are on the crystal's structure and ground state.", "Without spin–orbit coupling, a narrow gap in r²SCAN+rVV10 of a compound of Sb, Te, Hg or Tl can be too wide as well as too narrow.", "With spin–orbit coupling a gap in r²SCAN+rVV10 is usually too narrow, so it needn't be nearer the real one than the gap without."], "caution": "Some of these results are doubtful; see the notes after them.", "structure": {"cell": {"a": 13.203, "b": 4.229, "c": 15.368}, "sites": [["Sr", "4c", 0.238, 0.25, 0.1729], ["Sc", "4c", 0.0536, 0.25, 0.3883], ["Sc", "4c", 0.0845, 0.25, 0.9059], ["Te", "4c", 0.0933, 0.25, 0.5735], ["Te", "4c", 0.2981, 0.25, 0.8424], ["Te", "4c", 0.3757, 0.25, 0.5324], ["Te", "4c", 0.4682, 0.25, 0.2857]], "relaxed_in": "r²SCAN+rVV10", "starting_structure": "a calculated one from the Materials Project"}, "values": {"electron_frohlich_coupling": 0.936, "electron_polaron_binding_meV": 25, "electron_polaron_mass_m_e": 0.66, "hole_frohlich_coupling": 0.846, "hole_polaron_binding_meV": 23, "hole_polaron_mass_m_e": 0.54, "mean_longitudinal_polar_phonon_meV": 26}, "ground_state": {"method": "r²SCAN+rVV10", "program": "dft", "energy_above_hull_meV_per_atom": 0, "magnetic_order": "none"}, "notes_on_the_results": {"notes": ["ε∞ is 9.66 and ε₀ is 18.8, and 1/ε∞ − 1/ε₀, as a mean over directions, is 0.0503. The longitudinal polar modes that screen most lie between 15 and 32 meV.", "Electrons, at Γ: the conductivity mass is 0.54, and α uses ⟨√m⟩² = 0.64. Summed over the polar modes, α is 0.94, and with a mean phonon of 26 meV the length √(ħ/2mω) is 15.1 Å. The polaron is bound by 24.6 meV, and its mass is 0.66. With the band's anisotropy, the coupling is taken to add to the polaron's mass as α = 1.12 would in a round band. By direction and band, the masses run from about 0.26 to 1.3 or more, so one mass stands for them only roughly.", "Holes, at Γ: the conductivity mass is 0.44, and α uses ⟨√m⟩² = 0.55. Summed over the polar modes, α is 0.85, and with a mean phonon of 27 meV the length √(ħ/2mω) is 16.0 Å. The polaron is bound by 23.0 meV, and its mass is 0.54. With the band's anisotropy, the coupling is taken to add to the polaron's mass as α = 1.19 would in a round band. By direction and band, the masses run from about 0.19 to 2.2 or more, so one mass stands for them only roughly.", "With so narrow a calculated gap, ε∞ and a light band's mass can be far off, and the polarons' values with them.", "The remaining notes are on the crystal's structure and ground state.", "The ground state's band edges weren't searched for again with spin–orbit coupling, so its gap with that may be too wide."]}, "run_times": {"this_property": ["r²SCAN+rVV10 finite-difference Γ-point phonons with their ground state (28 atoms, 60 k-points): 26 min on 16 vCPUs (Intel Xeon).", "r²SCAN DFPT permittivity and Born charges with their ground state (28 atoms, 60 k-points, further k-points of its own for the field's response): 4.4 min on 16 vCPUs (Intel Xeon).", "r²SCAN+rVV10 single point with band energies (28 atoms, 28 k-points, bands at 56 k-points): 58 s on 16 vCPUs (Intel Xeon).", "Together these used 8.4 vCPU-hours."]}}